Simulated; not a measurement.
{"formula": "Mn3O4", "space_group": "Pbcm", "property": "infrared spectrum", "method": {"name": "r²SCAN+U (U = 1.7 eV on Mn), from the harmonic vibrations at Γ and the Born charges, with those charges from Berry phases, and with the electronic permittivity in HSE06", "program": "dft", "known_error": "In our tests of r²SCAN on 200 measured infrared and Raman lines of 41 crystals, half of the frequencies were within 1.6% and nine in ten within 7%, soft ones worst, but no intensity was compared with a measurement; none of those tests was on a magnet."}, "notes": ["In our tests HSE06's electronic permittivity was 5% below the measured one in MnO, and 7 to 25% below PBEsol+U's in four oxides.", "By symmetry, the optical modes are 11Ag + 12B1g + 10B2g + 9B3g, seen in Raman spectra alone; 9B1u + 11B2u + 10B3u, seen in infrared spectra alone; and 9Au, seen in neither.", "Only a few kinds of bond are examined in naming a mode's motion, so it may also stretch others.", "The lines are at their harmonic, transverse frequencies. Stability away from Γ wasn't calculated. Intensities are areas, averaged over directions and for a mole of the formula as it's written. A relative one has the largest as 100, and is null where symmetry forbids the line. Brackets give the direction of the field that is absorbed. Only the main shares of the kinetic energy are given.", "The remaining notes are on the crystal's structure and ground state.", "The measured crystal that matches it was made under high pressure, and may be only metastable at normal pressure.", "A real form can lie above another if it is made at high pressure or temperature. DFT can also misrank two forms, as r²SCAN puts rutile above anatase, and hcp Co above bcc.", "In our tests on oxides of divalent Mn or Ni, the gap in r²SCAN with a U was mostly too narrow, by up to 1.8 eV.", "r²SCAN+U can choose the wrong magnetic order, or give one to a crystal that really has none."], "structure": {"cell": {"a": 3.026, "b": 9.818, "c": 9.613}, "sites": [["Mn", "4d", 0.1918, 0.1437, 0.25], ["Mn", "8e", 0.2952, 0.6156, 0.5694], ["O", "4c", 0.125, 0.25, 0], ["O", "4d", 0.3049, 0.7989, 0.25], ["O", "8e", 0.2966, 0.5297, 0.1117]], "relaxed_in": "r²SCAN+U (U = 1.7 eV on Mn)", "starting_structure": "a measured one from the Crystallography Open Database"}, "values": {"infrared_active_lines": 30, "strongest_line_cm-1": 465, "its_intensity_km_per_mol": 1526, "total_intensity_km_per_mol": 5532, "highest_polar_longitudinal_frequency_cm-1": 706, "lines": [{"frequency_cm-1": 64, "symmetry": "Au", "relative_intensity": null, "raman_active": false, "kinetic_energy": "Mn 61%, O 39%"}, {"frequency_cm-1": 90, "symmetry": "B1u (∥ c)", "relative_intensity": 3, "raman_active": false, "kinetic_energy": "Mn 59%, O 41%"}, {"frequency_cm-1": 93, "symmetry": "B2u (∥ b)", "relative_intensity": 0, "raman_active": false, "kinetic_energy": "Mn 81%, O 19%"}, {"frequency_cm-1": 99, "symmetry": "Ag", "relative_intensity": null, "raman_active": true, "kinetic_energy": "Mn 85%"}, {"frequency_cm-1": 101, "symmetry": "B1u (∥ c)", "relative_intensity": 0, "raman_active": false, "kinetic_energy": "Mn 77%, O 23%"}, {"frequency_cm-1": 105, "symmetry": "Au", "relative_intensity": null, "raman_active": false, "kinetic_energy": "Mn 94%"}, {"frequency_cm-1": 105, "symmetry": "B1g", "relative_intensity": null, "raman_active": true, "kinetic_energy": "Mn 85%, O 15%"}, {"frequency_cm-1": 110, "symmetry": "B2g", "relative_intensity": null, "raman_active": true, "kinetic_energy": "Mn 87%"}, {"frequency_cm-1": 123, "symmetry": "B2u (∥ b)", "relative_intensity": 0, "raman_active": false, "kinetic_energy": "Mn 88%"}, {"frequency_cm-1": 132, "symmetry": "B2g", "relative_intensity": null, "raman_active": true, "kinetic_energy": "Mn 66%, O 34%"}, {"frequency_cm-1": 136, "symmetry": "B3u (∥ a)", "relative_intensity": 2, "raman_active": false, "kinetic_energy": "Mn 87%"}, {"frequency_cm-1": 140, "symmetry": "B1g", "relative_intensity": null, "raman_active": true, "kinetic_energy": "Mn 99%"}, {"frequency_cm-1": 143, "symmetry": "B3u (∥ a)", "relative_intensity": 1, "raman_active": false, "kinetic_energy": "Mn 89%"}, {"frequency_cm-1": 148, "symmetry": "Ag", "relative_intensity": null, "raman_active": true, "kinetic_energy": "Mn 94%"}, {"frequency_cm-1": 156, "symmetry": "B2g", "relative_intensity": null, "raman_active": true, "kinetic_energy": "Mn 87%"}, {"frequency_cm-1": 157, "symmetry": "B3g", "relative_intensity": null, "raman_active": true, "kinetic_energy": "Mn 94%"}, {"frequency_cm-1": 160, "symmetry": "Au", "relative_intensity": null, "raman_active": false, "kinetic_energy": "Mn 72%, O 28%"}, {"frequency_cm-1": 163, "symmetry": "B1u (∥ c)", "relative_intensity": 17, "raman_active": false, "kinetic_energy": "Mn 72%, O 28%"}, {"frequency_cm-1": 166, "symmetry": "Ag", "relative_intensity": null, "raman_active": true, "kinetic_energy": "Mn 92%"}, {"frequency_cm-1": 171, "symmetry": "B3g", "relative_intensity": null, "raman_active": true, "kinetic_energy": "Mn 97%"}, {"frequency_cm-1": 180, "symmetry": "B1g", "relative_intensity": null, "raman_active": true, "kinetic_energy": "Mn 90%"}, {"frequency_cm-1": 198, "symmetry": "B2u (∥ b)", "relative_intensity": 18, "raman_active": false, "kinetic_energy": "Mn 55%, O 45%"}, {"frequency_cm-1": 205, "symmetry": "B1g", "relative_intensity": null, "raman_active": true, "kinetic_energy": "O 56%, Mn 44%"}, {"frequency_cm-1": 213, "symmetry": "B1u (∥ c)", "relative_intensity": 0, "raman_active": false, "kinetic_energy": "O 68%, Mn 32%"}, {"frequency_cm-1": 219, "symmetry": "B2u (∥ b)", "relative_intensity": 0, "raman_active": false, "kinetic_energy": "Mn 73%, O 27%"}, {"frequency_cm-1": 224, "symmetry": "Au", "relative_intensity": null, "raman_active": false, "kinetic_energy": "O 67%, Mn 33%"}, {"frequency_cm-1": 226, "symmetry": "B3u (∥ a)", "relative_intensity": 6, "raman_active": false, "kinetic_energy": "Mn 74%, O 26%"}, {"frequency_cm-1": 239, "symmetry": "B3g", "relative_intensity": null, "raman_active": true, "kinetic_energy": "Mn 78%, O 22%"}, {"frequency_cm-1": 247, "symmetry": "B2g", "relative_intensity": null, "raman_active": true, "kinetic_energy": "O 62%, Mn 38%"}, {"frequency_cm-1": 251, "symmetry": "Au", "relative_intensity": null, "raman_active": false, "kinetic_energy": "Mn 70%, O 30%"}, {"frequency_cm-1": 253, "symmetry": "B2u (∥ b)", "relative_intensity": 11, "raman_active": false, "kinetic_energy": "O 75%, Mn 25%"}, {"frequency_cm-1": 257, "symmetry": "Ag", "relative_intensity": null, "raman_active": true, "kinetic_energy": "O 81%, Mn 19%"}, {"frequency_cm-1": 257, "symmetry": "B1g", "relative_intensity": null, "raman_active": true, "kinetic_energy": "O 58%, Mn 42%"}, {"frequency_cm-1": 258, "symmetry": "B3u (∥ a)", "relative_intensity": 38, "raman_active": false, "kinetic_energy": "O 78%, Mn 22%"}, {"frequency_cm-1": 261, "symmetry": "B3g", "relative_intensity": null, "raman_active": true, "kinetic_energy": "O 92%"}, {"frequency_cm-1": 278, "symmetry": "B2g", "relative_intensity": null, "raman_active": true, "kinetic_energy": "O 71%, Mn 29%"}, {"frequency_cm-1": 281, "symmetry": "Ag", "relative_intensity": null, "raman_active": true, "kinetic_energy": "Mn 55%, O 45%"}, {"frequency_cm-1": 285, "symmetry": "B3u (∥ a)", "relative_intensity": 2, "raman_active": false, "kinetic_energy": "Mn 65%, O 35%"}, {"frequency_cm-1": 302, "symmetry": "B1g", "relative_intensity": null, "raman_active": true, "kinetic_energy": "O 78%, Mn 22%"}, {"frequency_cm-1": 309, "symmetry": "B1u (∥ c)", "relative_intensity": 5, "raman_active": false, "kinetic_energy": "O 76%, Mn 24%"}, {"frequency_cm-1": 317, "symmetry": "B2u (∥ b)", "relative_intensity": 0, "raman_active": false, "kinetic_energy": "O 72%, Mn 28%"}, {"frequency_cm-1": 326, "symmetry": "B1g", "relative_intensity": null, "raman_active": true, "kinetic_energy": "O 91%"}, {"frequency_cm-1": 326, "symmetry": "B3g", "relative_intensity": null, "raman_active": true, "kinetic_energy": "Mn 63%, O 37%"}, {"frequency_cm-1": 327, "symmetry": "B2u (∥ b)", "relative_intensity": 0, "raman_active": false, "kinetic_energy": "O 87%"}, {"frequency_cm-1": 328, "symmetry": "B3u (∥ a)", "relative_intensity": 29, "raman_active": false, "kinetic_energy": "O 82%, Mn 18%"}, {"frequency_cm-1": 334, "symmetry": "Ag", "relative_intensity": null, "raman_active": true, "kinetic_energy": "O 79%, Mn 21%"}, {"frequency_cm-1": 360, "symmetry": "Ag", "relative_intensity": null, "raman_active": true, "kinetic_energy": "Mn 72%, O 28%"}, {"frequency_cm-1": 363, "symmetry": "B2g", "relative_intensity": null, "raman_active": true, "kinetic_energy": "Mn 54%, O 46%"}, {"frequency_cm-1": 367, "symmetry": "B1g", "relative_intensity": null, "raman_active": true, "kinetic_energy": "Mn 58%, O 42%"}, {"frequency_cm-1": 395, "symmetry": "Ag", "relative_intensity": null, "raman_active": true, "kinetic_energy": "O 94%", "motion": "stretches Mn–O"}, {"frequency_cm-1": 406, "symmetry": "Au", "relative_intensity": null, "raman_active": false, "kinetic_energy": "O 97%", "motion": "stretches Mn–O"}, {"frequency_cm-1": 414, "symmetry": "B3u (∥ a)", "relative_intensity": 9, "raman_active": false, "kinetic_energy": "O 93%", "motion": "stretches Mn–O"}, {"frequency_cm-1": 418, "symmetry": "B3g", "relative_intensity": null, "raman_active": true, "kinetic_energy": "O 80%, Mn 20%", "motion": "stretches Mn–O"}, {"frequency_cm-1": 422, "symmetry": "B2g", "relative_intensity": null, "raman_active": true, "kinetic_energy": "O 99%", "motion": "stretches Mn–O"}, {"frequency_cm-1": 432, "symmetry": "B1u (∥ c)", "relative_intensity": 0, "raman_active": false, "kinetic_energy": "O 83%, Mn 17%", "motion": "stretches Mn–O"}, {"frequency_cm-1": 455, "symmetry": "B3u (∥ a)", "relative_intensity": 5, "raman_active": false, "kinetic_energy": "O 81%, Mn 19%", "motion": "stretches Mn–O"}, {"frequency_cm-1": 463, "symmetry": "B1g", "relative_intensity": null, "raman_active": true, "kinetic_energy": "O 82%, Mn 18%", "motion": "stretches Mn–O"}, {"frequency_cm-1": 465, "symmetry": "B2u (∥ b)", "relative_intensity": 100, "raman_active": false, "kinetic_energy": "O 71%, Mn 29%", "motion": "stretches Mn–O"}, {"frequency_cm-1": 469, "symmetry": "B2u (∥ b)", "relative_intensity": 9, "raman_active": false, "kinetic_energy": "O 94%", "motion": "stretches Mn–O"}, {"frequency_cm-1": 470, "symmetry": "B3g", "relative_intensity": null, "raman_active": true, "kinetic_energy": "O 84%, Mn 16%", "motion": "stretches Mn–O"}, {"frequency_cm-1": 475, "symmetry": "Ag", "relative_intensity": null, "raman_active": true, "kinetic_energy": "O 65%, Mn 35%", "motion": "stretches Mn–O"}, {"frequency_cm-1": 485, "symmetry": "Au", "relative_intensity": null, "raman_active": false, "kinetic_energy": "O 73%, Mn 27%", "motion": "stretches Mn–O"}, {"frequency_cm-1": 486, "symmetry": "B1g", "relative_intensity": null, "raman_active": true, "kinetic_energy": "O 98%", "motion": "stretches Mn–O"}, {"frequency_cm-1": 500, "symmetry": "B1u (∥ c)", "relative_intensity": 27, "raman_active": false, "kinetic_energy": "O 69%, Mn 31%", "motion": "stretches Mn–O"}, {"frequency_cm-1": 516, "symmetry": "B2g", "relative_intensity": null, "raman_active": true, "kinetic_energy": "O 88%", "motion": "stretches Mn–O"}, {"frequency_cm-1": 521, "symmetry": "Ag", "relative_intensity": null, "raman_active": true, "kinetic_energy": "O 89%", "motion": "stretches Mn–O"}, {"frequency_cm-1": 523, "symmetry": "B2g", "relative_intensity": null, "raman_active": true, "kinetic_energy": "O 86%", "motion": "stretches Mn–O"}, {"frequency_cm-1": 524, "symmetry": "Au", "relative_intensity": null, "raman_active": false, "kinetic_energy": "O 75%, Mn 25%", "motion": "stretches Mn–O"}, {"frequency_cm-1": 533, "symmetry": "B3g", "relative_intensity": null, "raman_active": true, "kinetic_energy": "O 88%", "motion": "stretches Mn–O"}, {"frequency_cm-1": 536, "symmetry": "B1u (∥ c)", "relative_intensity": 52, "raman_active": false, "kinetic_energy": "O 85%", "motion": "stretches Mn–O"}, {"frequency_cm-1": 553, "symmetry": "B2u (∥ b)", "relative_intensity": 3, "raman_active": false, "kinetic_energy": "O 95%", "motion": "stretches Mn–O"}, {"frequency_cm-1": 572, "symmetry": "B1g", "relative_intensity": null, "raman_active": true, "kinetic_energy": "O 88%", "motion": "stretches Mn–O"}, {"frequency_cm-1": 591, "symmetry": "B1u (∥ c)", "relative_intensity": 17, "raman_active": false, "kinetic_energy": "O 98%", "motion": "stretches Mn–O"}, {"frequency_cm-1": 593, "symmetry": "B3u (∥ a)", "relative_intensity": 3, "raman_active": false, "kinetic_energy": "O 77%, Mn 23%", "motion": "stretches Mn–O"}, {"frequency_cm-1": 601, "symmetry": "Ag", "relative_intensity": null, "raman_active": true, "kinetic_energy": "O 92%", "motion": "stretches Mn–O"}, {"frequency_cm-1": 620, "symmetry": "B2g", "relative_intensity": null, "raman_active": true, "kinetic_energy": "O 88%", "motion": "stretches Mn–O"}, {"frequency_cm-1": 629, "symmetry": "B3u (∥ a)", "relative_intensity": 3, "raman_active": false, "kinetic_energy": "O 75%, Mn 25%", "motion": "stretches Mn–O"}, {"frequency_cm-1": 630, "symmetry": "Au", "relative_intensity": null, "raman_active": false, "kinetic_energy": "O 86%", "motion": "stretches Mn–O"}, {"frequency_cm-1": 632, "symmetry": "B1g", "relative_intensity": null, "raman_active": true, "kinetic_energy": "O 81%, Mn 19%", "motion": "stretches Mn–O"}, {"frequency_cm-1": 633, "symmetry": "B2u (∥ b)", "relative_intensity": 2, "raman_active": false, "kinetic_energy": "O 75%, Mn 25%", "motion": "stretches Mn–O"}, {"frequency_cm-1": 649, "symmetry": "B3g", "relative_intensity": null, "raman_active": true, "kinetic_energy": "O 87%", "motion": "stretches Mn–O"}]}, "ground_state": {"method": "r²SCAN+U", "program": "dft", "energy_above_hull_meV_per_atom": 42, "magnetic_order": "antiferromagnetic"}, "notes_on_the_results": {"notes": ["The Born charges, as means over directions and each element's atoms, are 3.00 for Mn and −2.25 for O. A line's dipole needn't follow from the mean Born charges, since their principal values run from 2.49 to 4.14 for Mn and from −3.48 to −1.28 for O.", "The remaining notes are on the crystal's structure and ground state.", "The crystal lies 42 meV per atom above another structure of this formula, a measured one (COD 9001963) in space group I4_1/amd."]}, "run_times": {"this_property": ["r²SCAN+U finite-difference Γ-point phonons with their ground state (56 atoms, 54 k-points, spin-polarised): 30 min on 16 vCPUs (AMD EPYC).", "r²SCAN+U single point with Berry-phase polarisation, 24 runs (56 atoms, 96 k-points, spin-polarised): 53 s to 4.2 min each on 16 vCPUs (AMD EPYC), summing to 80 min.", "HSE06 single point (56 atoms, 16 k-points, spin-polarised): 1.9 h on 16 vCPUs (AMD EPYC).", "HSE06 DFPT permittivity and Born charges with their ground state (56 atoms, 16 k-points, further k-points of its own for the field's response, spin-polarised): 25 min on 32 vCPUs (AMD EPYC).", "Together these used 73 vCPU-hours."]}}